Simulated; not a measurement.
{"formula": "BaCa2Si3O9", "space_group": "P-1", "property": "point defect", "of": {"defect": "N on O's site", "site": ["O", "2i", 0.138, 0.8618, 0.3548]}, "method": {"name": "HSE06 supercell at one k-point, with the atoms held where r²SCAN left them after a search in PBEsol, and corrected for its size", "program": "VASP 6.6.1, with our DFT code for the band gap and the permittivities, and pydefect 0.10.1 for the correction"}, "notes": ["Only the nearest neighbours are listed, so longer bonds may be left out.", "The remaining notes are on the crystal's structure and ground state.", "The gap in r²SCAN is typically 20 to 30% too narrow, by our tests."], "caution": "Some of these results are doubtful; see the notes after them.", "structure": {"cell": {"a": 6.693, "b": 6.759, "c": 9.622, "alpha": 88.28, "beta": 69.79, "gamma": 77.73}, "sites": [["Ba", "2i", 0.1691, 0.4515, 0.1514], ["Ca", "2i", 0.2261, 0.9379, 0.8277], ["Ca", "2i", 0.2749, 0.2208, 0.4891], ["Si", "2i", 0.2306, 0.7351, 0.4809], ["Si", "2i", 0.2917, 0.9413, 0.1951], ["Si", "2i", 0.3766, 0.4036, 0.7764], ["O", "2i", 0.0385, 0.6407, 0.5866], ["O", "2i", 0.138, 0.8618, 0.3548], ["O", "2i", 0.1534, 0.0087, 0.0892], ["O", "2i", 0.2275, 0.601, 0.8755], ["O", "2i", 0.2337, 0.2669, 0.7366], ["O", "2i", 0.337, 0.8729, 0.5557], ["O", "2i", 0.4001, 0.1134, 0.2328], ["O", "2i", 0.4252, 0.5454, 0.3722], ["O", "2i", 0.4826, 0.7298, 0.1242]], "relaxed_in": "r²SCAN", "starting_structure": "a measured one from the Crystallography Open Database"}, "values": {"host_band_gap_eV": 6.51, "stable_charges": null, "transition_levels": [{"charges": "+2/0", "above_valence_band_eV": null, "below_conduction_band_eV": null}, {"charges": "0/-1", "above_valence_band_eV": 2.04, "below_conduction_band_eV": 4.47}]}, "ground_state": {"method": "r²SCAN", "program": "our DFT code", "energy_above_hull_meV_per_atom": 0, "magnetic_order": "none"}, "notes_on_the_results": {"notes": ["Charges from +3 to −1 were calculated, in a supercell of 90 atoms whose images lie 10.5 Å apart. There, at one mean-value k-point, away from Γ, VASP relaxed 18 defect structures with PBEsol, and then, with r²SCAN, the best at each charge that the defect held. A relaxation stops, often at its first step in the second functional, once it is predicted to gain under 4 meV more in the first or 8 meV in the second, and that gain is counted. One that runs out of steps may have up to 50 meV left. The size correction (after Kumagai and Oba) uses a static permittivity of 8.8 to 12.1 by axis. Of three sites it is on the one that is lowest at a charge of −1, by 1.05 and 1.17 eV in PBEsol. Its other charges were started only there, and on another site its levels may differ. Of the nine sites that O has, only three were calculated.", "VASP then ran HSE06 on five of the defect's structures and on the perfect cell, with the atoms held. Those are the states that were stable in r²SCAN or might become so, and the hybrid hasn't tested any other charge. The valence-band top is the perfect cell's highest level, moved by r²SCAN's step from its k-point to the true top, and the gap of 6.5 eV is HSE06's by our DFT code.", "The study in r²SCAN has these doubts. The closed shell at a charge of +1 came out unstable beside a stable open one, from whose structure it wasn't started. So a lower form or spin of it may have been missed, and its energy and levels aren't settled. The hybrid ran only on its structures, so a level beside a charge of +1 isn't settled here either.", "As the Fermi level rises through the gap, the defect's charge seems to go from +2 to 0, then −1. (+2/0) isn't settled, and came out 0.98 eV above the valence-band top and 5.53 eV below the conduction-band bottom. It takes more than one electron at once, but there the charge +1 lies 0.01 eV higher, so near that a negative U isn't shown. (0/−1) lies 2.04 eV above the valence-band top and 4.47 eV below the conduction-band bottom.", "Counting from the valence-band top, the study from r²SCAN's energies, in the same gap, has (+2/0) at 0.85 eV; (0/−1) at 2.11 eV. Not all of that study's levels are settled.", "At a charge of −1, it has 2 Si at 1.69 Å and 1 Ca at 2.53 Å, where O had 2 Si at 1.68 Å. At a charge of 0, with one unpaired electron and 76% of the atoms' spin on one N, it has 2 Si at 1.75 Å, where O had 2 Si at 1.68 Å. At a charge of +2, with one unpaired electron and 81% of the atoms' spin on one N and one O, it has 1 O at 1.37 Å and 2 Si at 1.79 to 1.85 Å, where O had 2 Si at 1.68 Å, and lies 0.7 Å off the site, and one Si atom has moved 1.0 Å off its site.", "HSE06 often makes so wide a gap too narrow, by a few tenths of an eV or, in the widest, by over 2 eV, so levels may lie further from one edge or both than is given, and one just inside the true gap may be missed."], "on_the_method": {"known_error": "Only two deep acceptors' levels were checked, which were 0.06 and 0.13 eV deeper than measured."}}, "run_times": {"this_property": ["Our DFT code, r²SCAN single point (30 atoms, 24 k-points): 13 s on 4 vCPUs (AMD EPYC).", "Our DFT code, HSE06 single point with band energies (30 atoms, 18 k-points, bands at 3 k-points): 3.0 min on 16 vCPUs (AMD EPYC).", "Our DFT code, r²SCAN single point with band energies (30 atoms, 60 k-points, bands at 4 k-points): 13 s on 16 vCPUs (AMD EPYC).", "Our DFT code, r²SCAN DFPT Γ-point phonons, permittivity and Born charges with their ground state (30 atoms, 24 k-points, further k-points of its own for the field's response): 80 s on 16 vCPUs (AMD EPYC).", "pydefect, finite-size charge corrections, 23 runs: 2 to 3 s each on 4 vCPUs (AMD EPYC), summing to 57 s.", "Its runs, timed or not, include those on the perfect crystal, and the semilocal search for the defect's structures."]}}